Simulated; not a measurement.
{"formula": "Ga3AlO6", "space_group": "R-3", "property": "shifts of the vibrations at Γ with pressure", "method": {"name": "harmonic modes at Γ, from force constants by perturbation theory in r²SCAN, in cells with 2% less and more volume, with the shape and atoms relaxed", "program": "The DFT code, with our own scripts for the modes and their slopes", "known_error": "In our tests on 14 insulators without moments, half of 62 measured slopes, all under 10 cm⁻¹ per GPa, were met within 0.4, and nine in ten within 1.1."}, "notes": ["A Grüneisen parameter is −d ln ν/d ln V, and a slope is that times the frequency over the bulk modulus, both at zero pressure and 0 K.", "In our tests, two codes' Grüneisen parameters differed by up to 0.15 for lines above 170 cm⁻¹, and mostly by up to 0.4 for those from 90 to 150, and none under 90 was compared. For a line near 90 cm⁻¹ that pressure softens fast, they were −5.9 and −4.4.", "Polar modes are taken at their transverse frequencies.", "The remaining notes are on the crystal's structure and ground state.", "The gap in r²SCAN is typically 20 to 30% too narrow, by our tests."], "values": {"highest_mode_slope_cm-1_per_GPa": 4.2, "highest_mode_gruneisen_parameter": 1.35, "least_gruneisen_parameter_of_modes_from_50_cm-1": 0.93, "modes": [{"frequency_cm-1": 144, "symmetry": "Eu", "allowed_in": "infrared", "gruneisen_parameter": 1.8, "slope_cm-1_per_GPa": 1.1, "kinetic_energy_and_motion": "Ga 84%"}, {"frequency_cm-1": 145, "symmetry": "Eg", "allowed_in": "Raman", "gruneisen_parameter": 2.2, "slope_cm-1_per_GPa": 1.3, "kinetic_energy_and_motion": "Ga 65%, O 23%"}, {"frequency_cm-1": 164, "symmetry": "Ag", "allowed_in": "Raman", "gruneisen_parameter": 1.9, "slope_cm-1_per_GPa": 1.3, "kinetic_energy_and_motion": "Ga 98%"}, {"frequency_cm-1": 179, "symmetry": "Ag", "allowed_in": "Raman", "gruneisen_parameter": 1.75, "slope_cm-1_per_GPa": 1.3, "kinetic_energy_and_motion": "Ga 94%"}, {"frequency_cm-1": 208, "symmetry": "Au", "allowed_in": "infrared", "gruneisen_parameter": 1.08, "slope_cm-1_per_GPa": 0.9, "kinetic_energy_and_motion": "Ga 70%, Al 15%"}, {"frequency_cm-1": 237, "symmetry": "Ag", "allowed_in": "Raman", "gruneisen_parameter": 1.43, "slope_cm-1_per_GPa": 1.4, "kinetic_energy_and_motion": "Ga 93%"}, {"frequency_cm-1": 241, "symmetry": "Eu", "allowed_in": "infrared", "gruneisen_parameter": 1.68, "slope_cm-1_per_GPa": 1.7, "kinetic_energy_and_motion": "Ga 88%"}, {"frequency_cm-1": 257, "symmetry": "Eg", "allowed_in": "Raman", "gruneisen_parameter": 1.48, "slope_cm-1_per_GPa": 1.6, "kinetic_energy_and_motion": "Ga 89%"}, {"frequency_cm-1": 270, "symmetry": "Au", "allowed_in": "infrared", "gruneisen_parameter": 1.39, "slope_cm-1_per_GPa": 1.6, "kinetic_energy_and_motion": "Ga 82%"}, {"frequency_cm-1": 292, "symmetry": "Au", "allowed_in": "infrared", "gruneisen_parameter": 1.71, "slope_cm-1_per_GPa": 2.1, "kinetic_energy_and_motion": "O 58%, Ga 39%"}, {"frequency_cm-1": 294, "symmetry": "Eg", "allowed_in": "Raman", "gruneisen_parameter": 1.21, "slope_cm-1_per_GPa": 1.5, "kinetic_energy_and_motion": "Ga 93%"}, {"frequency_cm-1": 326, "symmetry": "Eu", "allowed_in": "infrared", "gruneisen_parameter": 1.47, "slope_cm-1_per_GPa": 2.0, "kinetic_energy_and_motion": "O 71%, Ga 25%"}, {"frequency_cm-1": 331, "symmetry": "Eg", "allowed_in": "Raman", "gruneisen_parameter": 1.07, "slope_cm-1_per_GPa": 1.5, "kinetic_energy_and_motion": "O 85%"}, {"frequency_cm-1": 338, "symmetry": "Ag", "allowed_in": "Raman", "gruneisen_parameter": 1.41, "slope_cm-1_per_GPa": 2.0, "kinetic_energy_and_motion": "Al 56%, O 40%"}, {"frequency_cm-1": 354, "symmetry": "Eg", "allowed_in": "Raman", "gruneisen_parameter": 0.98, "slope_cm-1_per_GPa": 1.4, "kinetic_energy_and_motion": "O 73%, Ga 19%"}, {"frequency_cm-1": 365, "symmetry": "Eu", "allowed_in": "infrared", "gruneisen_parameter": 1.52, "slope_cm-1_per_GPa": 2.3, "kinetic_energy_and_motion": "O 84%, Ga 16%"}, {"frequency_cm-1": 400, "symmetry": "Eg", "allowed_in": "Raman", "gruneisen_parameter": 1.5, "slope_cm-1_per_GPa": 2.5, "kinetic_energy_and_motion": "O 73%, Al 22%"}, {"frequency_cm-1": 414, "symmetry": "Eu", "allowed_in": "infrared", "gruneisen_parameter": 1.41, "slope_cm-1_per_GPa": 2.4, "kinetic_energy_and_motion": "Al 45%, O 44%"}, {"frequency_cm-1": 438, "symmetry": "Au", "allowed_in": "infrared", "gruneisen_parameter": 1.13, "slope_cm-1_per_GPa": 2.1, "kinetic_energy_and_motion": "Al 63%, Ga 27%; stretches Al–O"}, {"frequency_cm-1": 453, "symmetry": "Eg", "allowed_in": "Raman", "gruneisen_parameter": 1.88, "slope_cm-1_per_GPa": 3.6, "kinetic_energy_and_motion": "O 82%; stretches Ga–O"}, {"frequency_cm-1": 459, "symmetry": "Eu", "allowed_in": "infrared", "gruneisen_parameter": 1.88, "slope_cm-1_per_GPa": 3.6, "kinetic_energy_and_motion": "O 91%; stretches Ga–O"}, {"frequency_cm-1": 472, "symmetry": "Au", "allowed_in": "infrared", "gruneisen_parameter": 0.96, "slope_cm-1_per_GPa": 1.9, "kinetic_energy_and_motion": "O 93%"}, {"frequency_cm-1": 487, "symmetry": "Eg", "allowed_in": "Raman", "gruneisen_parameter": 1.67, "slope_cm-1_per_GPa": 3.4, "kinetic_energy_and_motion": "O 57%, Al 39%"}, {"frequency_cm-1": 488, "symmetry": "Ag", "allowed_in": "Raman", "gruneisen_parameter": 1.1, "slope_cm-1_per_GPa": 2.2, "kinetic_energy_and_motion": "O 86%"}, {"frequency_cm-1": 494, "symmetry": "Ag", "allowed_in": "Raman", "gruneisen_parameter": 0.93, "slope_cm-1_per_GPa": 1.9, "kinetic_energy_and_motion": "O 93%"}, {"frequency_cm-1": 507, "symmetry": "Eu", "allowed_in": "infrared", "gruneisen_parameter": 2.09, "slope_cm-1_per_GPa": 4.4, "kinetic_energy_and_motion": "O 66%, Al 31%; stretches Ga–O and Al–O"}, {"frequency_cm-1": 550, "symmetry": "Au", "allowed_in": "infrared", "gruneisen_parameter": 1.87, "slope_cm-1_per_GPa": 4.3, "kinetic_energy_and_motion": "O 94%; stretches Ga–O"}, {"frequency_cm-1": 581, "symmetry": "Ag", "allowed_in": "Raman", "gruneisen_parameter": 1.43, "slope_cm-1_per_GPa": 3.5, "kinetic_energy_and_motion": "O 99%; stretches Ga–O"}, {"frequency_cm-1": 582, "symmetry": "Eu", "allowed_in": "infrared", "gruneisen_parameter": 1.47, "slope_cm-1_per_GPa": 3.6, "kinetic_energy_and_motion": "O 96%; stretches Ga–O"}, {"frequency_cm-1": 604, "symmetry": "Au", "allowed_in": "infrared", "gruneisen_parameter": 1.45, "slope_cm-1_per_GPa": 3.6, "kinetic_energy_and_motion": "O 97%; stretches Ga–O"}, {"frequency_cm-1": 624, "symmetry": "Ag", "allowed_in": "Raman", "gruneisen_parameter": 1.37, "slope_cm-1_per_GPa": 3.6, "kinetic_energy_and_motion": "O 98%; stretches Ga–O"}, {"frequency_cm-1": 637, "symmetry": "Eg", "allowed_in": "Raman", "gruneisen_parameter": 1.67, "slope_cm-1_per_GPa": 4.4, "kinetic_energy_and_motion": "O 95%; stretches Ga–O"}, {"frequency_cm-1": 646, "symmetry": "Au", "allowed_in": "infrared", "gruneisen_parameter": 1.35, "slope_cm-1_per_GPa": 3.6, "kinetic_energy_and_motion": "O 99%; stretches Ga–O"}, {"frequency_cm-1": 654, "symmetry": "Eu", "allowed_in": "infrared", "gruneisen_parameter": 1.58, "slope_cm-1_per_GPa": 4.3, "kinetic_energy_and_motion": "O 97%; stretches Ga–O"}, {"frequency_cm-1": 699, "symmetry": "Eg", "allowed_in": "Raman", "gruneisen_parameter": 1.6, "slope_cm-1_per_GPa": 4.7, "kinetic_energy_and_motion": "O 97%; stretches Ga–O"}, {"frequency_cm-1": 714, "symmetry": "Ag", "allowed_in": "Raman", "gruneisen_parameter": 1.47, "slope_cm-1_per_GPa": 4.4, "kinetic_energy_and_motion": "O 99%; stretches Ga–O"}, {"frequency_cm-1": 719, "symmetry": "Au", "allowed_in": "infrared", "gruneisen_parameter": 1.37, "slope_cm-1_per_GPa": 4.1, "kinetic_energy_and_motion": "O 91%; stretches Ga–O"}, {"frequency_cm-1": 741, "symmetry": "Ag", "allowed_in": "Raman", "gruneisen_parameter": 1.35, "slope_cm-1_per_GPa": 4.2, "kinetic_energy_and_motion": "O 76%, Al 18%; stretches Ga–O and Al–O"}], "bulk_modulus_GPa": 240, "percent_change_of_axes_for_1_percent_of_volume": {"a": 0.31, "c": 0.39}}, "structure": {"cell": {"a": 4.929, "c": 26.675}, "sites": [["Ga", "6c", 0, 0, 0.0737], ["Ga", "6c", 0, 0, 0.1784], ["Ga", "6c", 0, 0, 0.3213], ["Al", "6c", 0, 0, 0.4258], ["O", "18f", 0.001, 0.2994, 0.3759], ["O", "18f", 0.0109, 0.6955, 0.1246]], "relaxed_in": "r²SCAN", "starting_structure": "an ordered model of a disordered alloy, made by putting other elements into a structure from the Materials Project or the Crystallography Open Database and relaxing it with the learned potential PET-OMat"}, "ground_state": {"method": "r²SCAN", "program": "dft", "energy_above_hull_meV_per_atom": 21, "magnetic_order": "none"}, "notes_on_the_results": {"notes": ["A separate calculation of its harmonic spectrum, by frozen waves, found no imaginary mode at its own wavevectors."]}, "run_times": {"this_property": ["r²SCAN relaxation in a fixed cell, 5 runs (20 atoms, 242 k-points): from 8 s (1 step) to 19 s (5 steps) on 16 vCPUs (AMD EPYC), summing to 61 s.", "r²SCAN DFPT Γ-point phonons with their ground state, 3 runs (20 atoms, 50 k-points): 21 to 24 s each on 16 vCPUs (AMD EPYC), summing to 69 s.", "Together these used 35 vCPU-minutes."]}}